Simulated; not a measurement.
{"formula": "SrZnPF", "space_group": "P4/nmm", "property": "point defect", "of": {"defect": "Li on Sr's site"}, "method": {"name": "HSE06 supercell at one k-point, with the atoms held where r²SCAN left them after a search in PBEsol, and corrected for its size", "program": "VASP 6.6.1, with our DFT code for the band gap and the permittivities, and pydefect 0.10.1 for the correction"}, "notes": ["Charges from +1 to −1 were calculated, in a supercell of 64 atoms whose images lie 11.4 Å apart. There, at one mean-value k-point, away from Γ, VASP relaxed seven defect structures with PBEsol, and then, with r²SCAN, the best at each charge that the defect held. A relaxation stops, often at its first step in the second functional, once it is predicted to gain under 4 meV more in the first or 8 meV in the second, and that gain is counted. One that runs out of steps may have up to 50 meV left. The size correction (after Kumagai and Oba) uses a static permittivity of 12.1 to 16.5 by axis.", "Only the nearest neighbours are listed, so longer bonds may be left out.", "A shallow level's depth isn't the hybrid's own, since the model takes its mass and permittivity from the study in r²SCAN.", "The remaining notes are on the crystal's structure and ground state.", "The gap in r²SCAN is typically 20 to 30% too narrow, by our tests."], "caution": "Some of these results are doubtful; see the notes after them.", "values": {"host_band_gap_eV": 1.71, "stable_charges": [0, -1], "transition_levels": [{"charges": "0/-1", "above_valence_band_eV": 0.05, "below_conduction_band_eV": 1.66, "kind": "shallow acceptor"}]}, "structure": {"origin_choice": 2, "cell": {"a": 4.013, "c": 9.014}, "sites": [["Sr", "2c", 0.25, 0.25, 0.3412], ["Zn", "2a", 0.75, 0.25, 0], ["P", "2c", 0.25, 0.25, 0.8392], ["F", "2b", 0.75, 0.25, 0.5]], "relaxed_in": "r²SCAN", "starting_structure": "a measured one from the Crystallography Open Database"}, "ground_state": {"method": "r²SCAN", "program": "our DFT code", "energy_above_hull_meV_per_atom": 0, "magnetic_order": "none"}, "notes_on_the_results": {"notes": ["VASP then ran HSE06 on two of the defect's structures and on the perfect cell, with the atoms held. Those are the states that were stable in r²SCAN or might become so, and the hybrid hasn't tested any other charge. The valence-band top is the perfect cell's highest level, moved by r²SCAN's step from its k-point to the true top, and the gap of 1.7 eV is HSE06's by our DFT code.", "As the Fermi level rises through the gap, the defect's charge goes from 0 to −1. (0/−1) is shallow: no deeper state of its hole was found, and a hydrogen-like model with a calculated band mass of 0.83 free-electron masses binds it by roughly 0.051 eV. No positive state was found to be stable in the gap.", "Counting from the valence-band top, the study from r²SCAN's energies, in the same gap, has (0/−1) shallow, about 0.051 eV from the valence-band top by a hydrogen-like model.", "At a charge of −1, it has 4 F at 1.98 Å, where Sr had 4 F at 2.46 Å and 4 P at 3.27 Å (of which 4 P are now 3.97 Å away), and lies 1.1 Å off the site.", "In HSE06 some of the charge is in a band at a charge of 0, so that state is left out.", "These further numbers aren't settled. A state at a charge of 0 isn't counted, since some of the charge is in a band. If it is counted, then by HSE06's own states, at 0 and −1, (0/−1) lies 0.23 eV above the valence-band top. The energy of so spread a hole depends on the cell. At its one k-point, the perfect crystal's highest filled level lies 0.04 eV below the valence-band top, and the hole gains up to 0.11 eV by exchange with itself."], "on_the_method": {"known_error": "Only two deep acceptors' levels were checked, which were 0.06 and 0.13 eV deeper than measured."}}, "run_times": {"this_property": ["Our DFT code, r²SCAN single point (8 atoms, 64 k-points): 5 s on 4 vCPUs (AMD EPYC).", "Our DFT code, HSE06 single point (8 atoms, 147 k-points): 21 s on 16 vCPUs (AMD EPYC).", "Our DFT code, r²SCAN single point with band energies (8 atoms, 128 k-points, bands at 4 k-points): 7 s on 4 vCPUs (AMD EPYC).", "Our DFT code, r²SCAN DFPT Γ-point phonons, permittivity and Born charges with their ground state (8 atoms, 144 k-points, 1,152-point k-mesh for the density and further k-points of its own for the field's response): 47 s on 16 vCPUs (AMD EPYC).", "pydefect, finite-size charge corrections, 7 runs: 2 to 3 s each on 4 vCPUs, summing to 15 s.", "Its runs, timed or not, include those on the perfect crystal, and the semilocal search for the defect's structures."]}}